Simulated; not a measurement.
{"formula": "Y2ScAl2", "space_group": "P4/mbm", "property": "magnetic ground state among collinear orders", "method": {"name": "r²SCAN", "program": "dft", "known_error": "On metals with no moment on V to Ni or in an f shell in our tests, it told rightly whether a magnet has a net moment or is an antiferromagnet in 4 of 7, gave moments to 7 of 18 that have no magnetic order, and made weak magnets' moments several times too large. Its competing phases and elements may have used any of our builds. Put on one zero, their energies agreed within 0.13 meV per atom in nine of ten, but about one magnetic run in fifty ended in another state."}, "values": {"magnetic_order": "none", "kind_of_order_is_decided_in_this_method": true, "net_moment_μB_per_formula_unit": 0.0}, "structure": {"cell": {"a": 7.653, "c": 4.314}, "sites": [["Y", "4g", 0.1757, 0.6757, 0], ["Sc", "2b", 0, 0, 0.5], ["Al", "4h", 0.3779, 0.8779, 0.5]], "relaxed_in": "r²SCAN", "starting_structure": "a calculated one from the Alexandria database"}, "ground_state": {"method": "r²SCAN", "program": "dft", "energy_above_hull_meV_per_atom": 25}, "notes_on_the_results": {"notes": ["No lower state came from starting with parallel or opposed spins."]}}